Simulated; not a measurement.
{"formula": "NaCoO2", "space_group": "R-3m", "property": "dielectric response", "method": {"name": "r²SCAN+U (U = 2.3 eV on Co) perturbation theory, at 0 K", "program": "dft", "known_error": "In our tests against measurements, in r²SCAN without a U, electronic permittivities under 5, in transition metals' compounds, were typically 10% off (4 crystals), and static ones under 20 were 4% off (85, mostly measured at room temperature)."}, "notes": ["The indices and the reflectance, at normal incidence, hold well below the gap and above the vibrations, and the polarisability is by Clausius and Mossotti's relation. A single permittivity is a mean over directions, and the single index and the reflectance follow from the mean electronic permittivity. The principal indices are listed lowest first, and the birefringence is their spread.", "Tensors have x along a and y in the plane of a and b, and a Born tensor is that of the atom at its site's listed position, with a row for each direction of the field.", "The listed frequencies are harmonic, at Γ and transverse, with each degenerate set given once. Stability away from Γ wasn't calculated.", "The remaining notes are on the crystal's structure and ground state.", "In a compound of low-spin Fe, Co or Ni without moments, the gap in r²SCAN+U can be too wide as well as too narrow."], "caution": "Some of these results are doubtful; see the notes after them.", "structure": {"cell": {"a": 2.88, "c": 15.543}, "sites": [["Na", "3a", 0, 0, 0], ["Co", "3b", 0, 0, 0.5], ["O", "6c", 0, 0, 0.2305]], "relaxed_in": "r²SCAN+U (U = 2.3 eV on Co)", "starting_structure": "a calculated one from the Materials Project"}, "values": {"static_permittivity": 7.82, "electronic_permittivity": 4.88, "ionic_permittivity": 2.94, "refractive_index": 2.21, "principal_refractive_indices": [1.802, 2.388, 2.388], "birefringence": 0.585, "reflectance_below_the_gap": 0.142, "electronic_polarisability_Å3_per_formula_unit": 5.01, "static_permittivity_tensor": [[9.08, 0, 0], [0, 9.08, 0], [0, 0, 5.31]], "electronic_permittivity_tensor": [[5.7, 0, 0], [0, 5.7, 0], [0, 0, 3.25]], "born_charges_e": [{"site": "Na", "mean": 1.12, "tensor": [[0.94, 0, 0], [0, 0.94, 0], [0, 0, 1.49]]}, {"site": "Co", "mean": 2.28, "tensor": [[3.01, 0, 0], [0, 3.01, 0], [0, 0, 0.83]]}, {"site": "O", "mean": -1.7, "tensor": [[-1.97, 0, 0], [0, -1.97, 0], [0, 0, -1.16]]}], "infrared_active_frequencies_cm-1": [206, 318, 555, 614], "permittivity_that_each_adds": [0.36, 0.5, 1.89, 0.19], "other_optical_frequencies_cm-1": [505, 604], "highest_polar_longitudinal_frequency_cm-1": 680}, "measured": ["The measured highest Raman-active phonon that isn't an LO mode is 586 cm⁻¹, at room temperature, by Raman scattering, on a polycrystal (Yang et al., arXiv:cond-mat/0602489, 2006).", "A measured frequency includes anharmonicity, which a harmonic one leaves out, and a mode that the measurement doesn't see can lie higher.", "Measured: highest zone-centre phonon 586.4 cm⁻¹ (alpha, three-layer hexagonal cell, powder, 300 K, Raman).", "Measured: highest zone-centre phonon 586 cm⁻¹ (powder, Raman scattering)."], "ground_state": {"method": "r²SCAN+U", "program": "dft", "energy_above_hull_meV_per_atom": 0, "magnetic_order": "none"}, "notes_on_the_results": {"notes": ["The k-mesh may be coarse for the vibrations. It wasn't refined further, since a small error in their forces would change the static permittivity by under 4%.", "Of the 2.94 that the ions add to the mean permittivity, 1.89 comes from the vibration at 555 cm⁻¹ (kinetic energy 69% O and 30% Co), 0.50 from that at 318 cm⁻¹ (80% Na and 14% Co) and 0.36 from that at 206 cm⁻¹ (79% Na and 18% Co). The polar vibrations' mean frequency, weighted by what each adds and taken over inverse squares, is 383 cm⁻¹.", "The lowest optical vibration's kinetic energy is 79% Na and 18% Co, and the highest one's 66% O and 34% Co.", "The structure's symmetry forbids piezoelectricity."]}, "run_times": {"this_property": ["r²SCAN+U DFPT Γ-point phonons, permittivity and Born charges with their ground state (4 atoms, 400 k-points, further k-points of its own for the field's response): 18 s on 4 vCPUs (AMD EPYC)."]}}